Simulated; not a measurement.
{"formula": "HfTa3Mo4", "space_group": "P4/mmm", "property": "relaxed structure and formation energy", "method": {"name": "r²SCAN", "program": "dft", "known_error": "On alloys and other crystals with few anions or none in our tests, it missed measured formation enthalpies by 0.05 eV per atom and volumes by 1.5% on average. Its competing phases and elements may have used any of our builds. Put on one zero, their energies agreed within 0.13 meV per atom in nine of ten, but about one magnetic run in fifty ended in another state."}, "notes": ["A learned potential took the relaxation's first steps, and DFT finished it. No distortion of lower symmetry was looked for, except any that an order of spins or orbitals brings, so the crystal may be unstable against one.", "The values with spin–orbit coupling rest on a further run, with no atom moved. All the others leave it out.", "The hull is built from a list of measured and predicted phases of these elements, in the same method. Most of those were relaxed by a learned potential and then loosely by DFT, which in a few left the potential's cell as it was.", "In our tests the cohesive energies of 22 transition metals missed by 0.4 eV per atom on average, and a compound carries its elements' errors in proportion.", "The states at the Fermi level are averaged over about 0.1 eV.", "A label such as Ta1 counts that element's sites, in the structure's order.", "The formation energy is relative to hcp Hf, bcc Ta and bcc Mo.", "Our list of phases has no other structure of this formula, so none was compared."], "structure": {"cell": {"a": 4.57, "c": 6.493}, "sites": [["Hf", "1a", 0, 0, 0], ["Ta", "1b", 0, 0, 0.5], ["Ta", "1c", 0.5, 0.5, 0], ["Ta", "1d", 0.5, 0.5, 0.5], ["Mo", "4i", 0, 0.5, 0.2546]], "relaxed_in": "r²SCAN", "before_relaxation": {"source": "a calculated one from the Alexandria database", "space_group": "P4/mmm", "cell": {"a": 4.593, "c": 6.504}, "sites": [["Hf", "1a", 0, 0, 0], ["Ta", "1b", 0, 0, 0.5], ["Ta", "1c", 0.5, 0.5, 0], ["Ta", "1d", 0.5, 0.5, 0.5], ["Mo", "4i", 0, 0.5, 0.2541]]}}, "values": {"formation_energy_eV_per_atom": -0.125, "energy_above_hull_meV_per_atom": 55, "cohesive_energy_eV_per_atom": 6.72, "band_gap_eV": 0.0, "states_at_fermi_level_per_eV_per_atom": 0.96, "unenhanced_sommerfeld_coefficient_mJ_per_K2_per_mol_of_atoms": 2.27, "density_g_per_cm3": 13.53, "volume_Å3_per_atom": 16.95, "magnetic_order": "none", "formation_energy_with_spin_orbit_eV_per_atom": -0.131, "band_gap_with_spin_orbit_eV": 0.0, "states_at_fermi_level_with_spin_orbit_per_eV_per_atom": 0.98, "dimensions_of_bonding": 3, "is_polar": false, "nearest_neighbours_Å": {"Ta–Mo": 2.79, "Hf–Mo": 2.82}, "neighbours": {"Hf": "8 Mo at 2.82 Å and 6 Ta (4 at 3.23 and 2 at 3.25 Å)", "Ta1": "8 Mo at 2.79 Å, 4 Ta at 3.23 Å and 2 Hf at 3.25 Å", "Ta2": "8 Mo at 2.82 Å, 4 Hf at 3.23 Å and 2 Ta at 3.25 Å", "Ta3": "8 Mo at 2.79 Å and 6 Ta (4 at 3.23 and 2 at 3.25 Å)", "Mo": "6 Ta (4 at 2.79 and 2 at 2.82 Å), 2 Hf at 2.82 Å and 6 Mo (1 at 3.19, 4 at 3.23 and 1 at 3.31 Å)"}, "lowest_mixture_of_other_formulas": [{"formula": "TaMo", "space_group": "Pm-3m", "share_of_atoms": 0.75, "formation_energy_eV_per_atom": -0.199, "structure_is_from": "OQMD"}, {"formula": "HfMo2", "space_group": "Fd-3m", "share_of_atoms": 0.188, "formation_energy_eV_per_atom": -0.166, "structure_is_from": "the Materials Project"}, {"formula": "Hf", "share_of_atoms": 0.062}], "energy_above_that_mixture_meV_per_atom": 55}, "notes_on_the_results": {"notes": ["No lower state came from starting with parallel or opposed spins."]}, "run_times": {"relaxation_and_ground_state": ["The learned potential PET-MAD, first guess at the structure, which DFT may not use (8 atoms): 10 s on 4 vCPUs (AMD EPYC).", "r²SCAN single point, 20 runs: from 10 s (8 atoms, 64 k-points, spin-polarised) to 51 s (16 atoms, 128 k-points, spin-polarised, light settings) on 4 vCPUs (Intel Xeon), summing to 9.8 min.", "r²SCAN relaxation (8 atoms, 256 k-points, 5 steps): 11 s on 4 vCPUs (Intel Xeon).", "r²SCAN relaxation (8 atoms, 640 k-points, 4 steps): 18 s on 16 vCPUs (Intel Xeon).", "r²SCAN single point with band energies (8 atoms, 360 k-points, bands at 157 k-points): 33 s on 4 vCPUs (Intel Xeon).", "r²SCAN single point with density of states (8 atoms, 245 k-points, 1,960-point k-mesh for the density of states): 14 s on 4 vCPUs (Intel Xeon).", "r²SCAN+SOC single point with density of states (8 atoms, 245 k-points, 1,960-point k-mesh for the density of states): 42 s on 16 vCPUs (Intel Xeon).", "Together these used 60 vCPU-minutes."]}}